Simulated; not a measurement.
{"formula": "Gd2Hf2O7", "space_group": "C2/m", "property": "magnetic ground state among collinear orders", "method": {"name": "r²SCAN", "program": "dft", "known_error": "On compounds whose moments are Gd's in our tests, it told rightly whether a magnet has a net moment or is an antiferromagnet in 74 of 88, and gave a net moment to 14 of the 68 antiferromagnets. Its competing phases and elements may have used one too. Put on one zero, their energies agreed within 0.13 meV per atom in nine of ten, but about one magnetic run in fifty ended in another state."}, "notes": ["The moments are spins alone, and a site's is that within a sphere whose radius is about 0.4 of its atom's shortest bond.", "The values with spin–orbit coupling rest on a further run, with no atom moved and the spins started along c. All the others leave it out.", "The gap in r²SCAN is typically 20 to 30% too narrow, by our tests."], "caution": "Some of these results are doubtful; see the notes after them.", "values": {"magnetic_order": "antiferromagnetic", "kind_of_order_is_decided_in_this_method": true, "net_moment_μB_per_formula_unit": 0.0, "site_moments_μB": {"Gd": [6.84, -6.84]}, "with_spin_orbit": {"sizes_of_spin_moments_μB": {"Gd": 6.8}}, "without_it_on_the_same_k_points": {"sizes_of_spin_moments_μB": {"Gd": 6.84}}, "list_of_orders": [{"order": "the ground state's order (spins opposed in all of the Gd–Gd pairs at 3.65 Å, all at 3.68 Å and none at 5.56 Å)", "energy_meV_per_magnetic_atom": -2.5}, {"order": "spins opposed in all of the Gd–Gd pairs at 3.65 Å, all at 3.68 Å and all at 5.56 Å", "energy_meV_per_magnetic_atom": -2.5}, {"order": "spins opposed in all of the Gd–Gd pairs at 3.65 Å, none at 3.68 Å and none at 5.56 Å", "energy_meV_per_magnetic_atom": -2.0}, {"order": "spins opposed in all of the Gd–Gd pairs at 3.65 Å, none at 3.68 Å and all at 5.56 Å", "energy_meV_per_magnetic_atom": -2.0}, {"order": "parallel spins", "energy_meV_per_magnetic_atom": 0}]}, "structure": {"cell": {"a": 6.945, "b": 9.613, "c": 5.563, "beta": 100.14}, "sites": [["Gd", "4g", 0, 0.3085, 0], ["Hf", "4i", 0.2558, 0, 0.3999], ["O", "2c", 0, 0, 0.5], ["O", "4i", 0.4417, 0, 0.7254], ["O", "8j", 0.2316, 0.1703, 0.202]], "relaxed_in": "r²SCAN", "starting_structure": "a calculated one from the Alexandria database"}, "ground_state": {"method": "r²SCAN", "program": "dft", "energy_above_hull_meV_per_atom": 117}, "notes_on_the_results": {"notes": ["By their coarse meshes of k-points, the list's energies can be several meV off.", "The crystal lies 117 meV per atom above another structure of this formula, one from the Materials Project in space group Fd-3m.", "Spins are opposed in all of the Gd–Gd pairs at 3.65 Å and in all at 3.68 Å. The spins form alternating (110) layers, 2.1 to 3.4 Å apart.", "This is the lowest state found from 12 collinear starts. The list's distances and energies, per Gd, are from rougher runs with fewer k-points, on the structure relaxed from parallel spins. With the full k-points, and relaxed only where that promised a gain, this state lies 2.5 meV per Gd below parallel spins. Relaxing this order promised next to no gain, so its structure is the one to which the parallel start relaxed. The list leaves out further states, from −1.6 up."]}}